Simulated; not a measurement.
{"material": "amorphous SiO₂/largely crystalline HfO₂ with an oxide layer of 75% Ge and 25% Y", "family": "dipole layers between amorphous silica and largely crystalline hafnia", "design": {"dopant": "Ge", "codopant": "Y", "share": 25}, "added_cations_1e14_per_cm2": {"Ge": 5.44, "Y": 1.81}, "method": "Learned potentials made this structure. NEP89 quenched the two films, and PET-MAD relaxed them, and then, with every mass set to 25 u, melted the middle of the stack at 5000 K, held it at 3200 K for 4.5 ps, cooled it to 1400 K in 9 ps and then to 100 K, and relaxed it. r²SCAN at 500 eV (PAW, Γ point, dipole correction) then relaxed it for up to 12 steps, towards 0.12 eV/Å. Atoms tagged 0 stayed where the potentials put them, and those tagged 2 moved as one body. The undoped stacks' and crystalline oxides' values were calculated beforehand in the DFT code, with the same PAW files. A threshold shift is the vacuum step of a blank, which is the same stack with a layer of HfO₂, less this stack's.", "check_against_measurements": "This method missed its check: for six elements, differences between mean shifts were 0.32 V off, where 0.25 was allowed and predicting no change gives 0.44. That supports a large change's direction, and not its size. The other quantities are unchecked. No measured shift was compared for Ge. Measured with Y alone, in other stacks: −0.14 V for 0.1 nm of its oxide, and −0.22 V for 0.7 nm (Zheng et al., IEEE Transactions on Electron Devices, 2022).", "limits": "There is no silicon channel, gate metal or fixed charge, and the layer was put at the interface by hand. The potentials have no explicit long-range electrostatics. PET-MAD's energies favour large dipoles more than r²SCAN's do, so it probably exaggerates differences between layers. The slab's free faces can set its gap. The melt's height is fixed by an assumed volume for each oxide, which the added thickness mostly repeats.", "note": "This is one small glass. Its step scatters from glass to glass by 0.6 to 1.2 V, depending on the layer, so only the mean of many is a prediction. A state's shares are as the DFT code divides it among the atoms, and another division would give other shares.", "zero_of_the_shifts": "The blank only adds HfO₂ to HfO₂, which should shift nothing, yet its vacuum step lies 0.26 ± 0.05 V from that of the stack with no layer, for an unknown cause. So the zero of these shifts is unsure by about that much, and those from the blank were mostly more negative than the measured ones. This layer's mean shift is negative from the blank and positive from the stack with no layer, so the calculation doesn't show which way it moves a threshold.", "threshold_shift_of_all_cells_V": {"mean": -0.084, "standard_error": 0.071, "cells": 126, "mean_from_the_stack_with_no_layer": 0.177}, "r2SCAN": {"vacuum_step_hafnia_less_silica_eV": -0.656, "slab_gap_eV": 3.868, "highest_filled_state_shares": {"Si": 0.0, "O": 0.95, "Hf": 0.05, "Ge": 0.0, "Y": 0.0}, "lowest_empty_state_shares": {"Si": 0.05, "O": 0.58, "Hf": 0.16, "Ge": 0.19, "Y": 0.02}, "threshold_shift_V": -1.319, "largest_force_left_eV_per_angstrom": 0.109, "dopants": {"Ge": {"effective_coordination_number": 4.17, "oxygen_bond_angstrom": 1.774, "share_of_its_oxygens_on_Si": 0.57, "share_of_its_oxygens_on_Hf": 0.39}, "Y": {"effective_coordination_number": 5.08, "oxygen_bond_angstrom": 2.295, "share_of_its_oxygens_on_Si": 0.5, "share_of_its_oxygens_on_Hf": 0.5}}, "Si_O_Si_bridges": 40, "oxygens_on_one_Si": 16, "O_O_bonds": 0}, "structure_from_the_learned_potentials": {"cell_angstrom": [10.5, 10.5, 29.0], "elements": "Si Si O O O Si O Si Si O O Si O O Si O O O O O O Si O O Si Si Si Si O O O Si O O O O Si O Si O O O O O Si O O O Si O O Si O Si O O Si O O O Si O Si O O O O O Si O Si O O O O Hf O Hf O Hf O O Hf O Hf Hf O O Hf O O O Hf O Hf O Hf O O O Hf O Hf O Hf Hf O Hf O O O O O O O O O O O O Hf O O O O Hf Hf O O Hf O O O Hf Hf Hf O Hf O O Hf O O O O O Ge Ge Ge Ge O Ge O O O O Ge O Y O O O O O Y O O", "tags": "01101100010001111011011010111101100111011111110010010011101000001100010021211111222212222112121221111122111221211121212122121212122221222111221111111111111111111111111", "positions_angstrom": [[5.265, 9.789, 6.199], [7.412, 5.868, 9.203], [8.066, 5.308, 17.62], [4.364, 3.748, 6.604], [8.534, 5.509, 10.328], [2.657, 4.126, 14.141], [2.082, 4.79, 7.254], [4.171, 7.804, 8.212], [0.012, 1.104, 6.926], [3.467, 9.571, 11.968], [4.382, 6.175, 7.932], [0.307, 8.926, 5.934], [2.952, 1.602, 7.409], [9.706, 1.108, 11.342], [9.046, 8.112, 11.521], [4.388, 5.312, 17.782], [5.708, 3.627, 13.629], [5.263, 8.869, 7.576], [9.792, 3.561, 11.18], [8.94, 9.481, 12.371], [6.665, 4.502, 8.724], [2.864, 9.322, 10.463], [1.806, 2.919, 9.163], [0.81, 10.486, 6.037], [9.831, 0.279, 12.737], [8.231, 9.89, 6.171], [1.218, 7.066, 11.398], [6.186, 7.591, 11.409], [3.094, 3.095, 15.339], [0.845, 10.392, 13.17], [0.596, 0.721, 8.424], [8.694, 2.362, 11.169], [2.626, 6.55, 12.007], [3.448, 6.298, 5.563], [4.139, 8.991, 5.273], [7.609, 2.336, 12.4], [1.42, 9.481, 14.407], [7.652, 2.409, 9.916], [2.056, 1.378, 8.742], [1.49, 8.479, 10.603], [9.134, 8.229, 9.869], [5.55, 10.346, 13.958], [6.346, 6.91, 9.918], [9.584, 6.048, 15.257], [10.018, 4.844, 10.236], [3.304, 3.549, 12.735], [1.498, 8.148, 5.143], [10.365, 4.466, 8.73], [10.094, 4.522, 14.862], [6.758, 9.815, 5.512], [2.825, 8.132, 7.354], [6.242, 3.194, 9.59], [8.307, 6.558, 8.024], [2.994, 7.885, 5.746], [3.907, 8.293, 9.727], [2.741, 0.282, 9.748], [4.839, 3.074, 12.342], [8.932, 0.849, 6.563], [10.305, 7.332, 12.169], [9.318, 9.075, 5.245], [3.603, 5.219, 6.824], [0.397, 2.699, 6.815], [4.455, 2.186, 7.21], [5.073, 0.924, 6.373], [5.456, 3.705, 10.942], [0.789, 5.776, 10.533], [5.297, 2.321, 8.609], [10.45, 8.149, 7.352], [1.056, 3.74, 7.924], [5.256, 6.776, 12.475], [9.045, 8.014, 8.182], [8.076, 9.159, 7.604], [2.16, 5.607, 23.797], [4.394, 8.039, 14.621], [9.156, 5.607, 23.794], [7.404, 4.815, 19.451], [8.856, 0.453, 16.64], [4.068, 5.938, 19.669], [10.068, 3.569, 16.147], [7.465, 0.914, 19.756], [9.149, 2.798, 23.853], [2.155, 0.357, 23.803], [0.407, 1.649, 23.431], [0.411, 0.395, 21.848], [0.662, 0.513, 19.619], [9.162, 9.486, 22.334], [9.161, 0.358, 23.805], [0.406, 3.122, 22.045], [3.908, 6.897, 23.429], [7.689, 7.311, 12.08], [5.466, 4.211, 20.174], [5.658, 8.047, 23.856], [9.142, 2.251, 17.351], [5.653, 0.357, 23.79], [2.11, 8.358, 18.446], [7.416, 0.39, 21.847], [2.159, 4.235, 22.326], [9.365, 1.545, 19.313], [2.661, 4.35, 20.127], [3.725, 2.712, 17.855], [4.991, 9.928, 18.486], [5.838, 9.244, 20.267], [9.153, 4.232, 22.328], [7.394, 5.643, 21.847], [0.175, 5.878, 19.785], [3.792, 2.606, 19.847], [3.333, 5.608, 14.482], [5.651, 4.237, 22.33], [2.16, 2.799, 23.854], [7.402, 2.58, 15.683], [2.158, 8.049, 23.855], [2.099, 1.734, 20.046], [0.273, 6.172, 17.798], [7.106, 10.003, 18.37], [7.412, 8.368, 22.044], [0.793, 1.539, 17.567], [5.653, 5.605, 23.808], [8.864, 9.719, 20.258], [3.896, 0.388, 21.842], [3.003, 10.287, 17.99], [5.659, 9.478, 22.326], [5.65, 2.797, 23.854], [9.116, 7.011, 19.859], [3.909, 8.364, 22.037], [0.18, 9.221, 15.412], [3.903, 1.648, 23.423], [2.645, 1.454, 16.774], [3.905, 3.111, 22.029], [5.384, 1.233, 19.514], [7.407, 6.896, 23.431], [0.411, 8.368, 22.034], [0.412, 5.644, 21.842], [7.4, 3.117, 22.035], [7.563, 8.274, 19.569], [0.411, 6.901, 23.425], [2.16, 9.485, 22.328], [3.912, 5.64, 21.845], [4.415, 6.971, 16.575], [2.067, 6.764, 19.694], [8.649, 8.055, 17.164], [7.404, 1.651, 23.425], [9.163, 8.047, 23.857], [1.024, 4.368, 14.086], [0.313, 9.405, 18.181], [1.894, 8.071, 13.849], [4.713, 0.845, 16.368], [4.558, 9.864, 15.334], [9.707, 9.481, 16.827], [5.026, 10.31, 12.31], [3.364, 7.117, 13.498], [2.682, 10.324, 15.131], [8.091, 2.439, 14.095], [7.423, 2.844, 18.515], [9.272, 4.378, 20.173], [4.173, 7.891, 18.684], [6.044, 9.22, 11.362], [9.268, 6.378, 16.969], [1.882, 9.474, 20.222], [6.765, 5.55, 13.738], [4.862, 1.489, 11.938], [5.853, 5.644, 15.594], [2.554, 7.532, 16.675], [6.346, 6.593, 19.465], [9.285, 1.147, 14.011], [5.281, 3.508, 16.295], [8.798, 4.117, 13.891], [5.289, 8.878, 16.665]]}, "structure_after_r2SCAN": {"cell_angstrom": [10.5, 10.5, 29.0], "elements": "Si Si O O O Si O Si Si O O Si O O Si O O O O O O Si O O Si Si Si Si O O O Si O O O O Si O Si O O O O O Si O O O Si O O Si O Si O O Si O O O Si O Si O O O O O Si O Si O O O O Hf O Hf O Hf O O Hf O Hf Hf O O Hf O O O Hf O Hf O Hf O O O Hf O Hf O Hf Hf O Hf O O O O O O O O O O O O Hf O O O O Hf Hf O O Hf O O O Hf Hf Hf O Hf O O Hf O O O O O Ge Ge Ge Ge O Ge O O O O Ge O Y O O O O O Y O O", "tags": "01101100010001111011011010111101100111011111110010010011101000001100010021211111222212222112121221111122111221211121212122121212122221222111221111111111111111111111111", "positions_angstrom": [[5.265, 9.789, 6.199], [7.433, 5.848, 9.187], [8.598, 5.318, 17.536], [4.364, 3.748, 6.604], [8.534, 5.492, 10.337], [2.824, 4.139, 13.992], [2.082, 4.79, 7.254], [4.171, 7.804, 8.212], [0.012, 1.104, 6.926], [3.61, 9.618, 11.917], [4.382, 6.175, 7.932], [0.307, 8.926, 5.934], [2.952, 1.602, 7.409], [9.795, 1.124, 11.273], [9.132, 8.155, 11.497], [4.878, 5.334, 17.594], [5.748, 3.704, 13.518], [5.263, 8.869, 7.576], [9.866, 3.582, 11.161], [9.058, 9.522, 12.342], [6.665, 4.502, 8.724], [2.902, 9.348, 10.47], [1.806, 2.918, 9.156], [0.81, 10.486, 6.037], [9.996, 0.301, 12.668], [8.231, 9.89, 6.171], [1.286, 7.082, 11.416], [6.253, 7.668, 11.274], [3.245, 3.134, 15.205], [1.017, 10.381, 13.039], [0.596, 0.721, 8.424], [8.777, 2.376, 11.135], [2.712, 6.518, 11.916], [3.448, 6.298, 5.563], [4.139, 8.991, 5.273], [7.752, 2.415, 12.402], [1.652, 9.483, 14.268], [7.704, 2.401, 9.895], [2.056, 1.378, 8.742], [1.526, 8.527, 10.658], [9.19, 8.244, 9.846], [5.895, 10.206, 13.684], [6.379, 6.92, 9.83], [10.025, 6.1, 15.194], [10.049, 4.875, 10.232], [3.372, 3.497, 12.578], [1.498, 8.148, 5.143], [10.365, 4.466, 8.73], [10.361, 4.546, 14.784], [6.758, 9.815, 5.512], [2.825, 8.132, 7.354], [6.291, 3.176, 9.561], [8.307, 6.558, 8.024], [2.994, 7.885, 5.746], [3.903, 8.292, 9.714], [2.758, 0.296, 9.738], [4.922, 3.094, 12.252], [8.932, 0.849, 6.563], [10.352, 7.333, 12.177], [9.318, 9.075, 5.245], [3.603, 5.219, 6.824], [0.397, 2.699, 6.815], [4.455, 2.186, 7.21], [5.073, 0.924, 6.373], [5.548, 3.763, 10.89], [0.79, 5.85, 10.486], [5.297, 2.321, 8.609], [10.45, 8.149, 7.352], [1.056, 3.74, 7.924], [5.315, 6.856, 12.325], [9.045, 8.014, 8.182], [8.076, 9.159, 7.604], [2.823, 5.433, 23.624], [4.634, 8.06, 14.478], [9.818, 5.433, 23.62], [8.057, 4.808, 19.401], [9.433, 0.614, 16.712], [4.679, 5.908, 19.504], [10.406, 3.584, 16.064], [8.083, 0.806, 19.623], [9.812, 2.623, 23.68], [2.817, 0.182, 23.63], [1.069, 1.474, 23.258], [1.073, 0.221, 21.674], [1.417, 0.488, 19.535], [9.825, 9.312, 22.16], [9.823, 0.184, 23.632], [1.069, 2.947, 21.872], [4.57, 6.722, 23.256], [7.736, 7.393, 11.994], [6.105, 4.105, 19.998], [6.32, 7.872, 23.683], [9.905, 2.317, 17.55], [6.316, 0.182, 23.616], [2.626, 8.29, 18.276], [8.078, 0.215, 21.674], [2.821, 4.06, 22.153], [10.054, 1.378, 19.419], [3.29, 4.286, 19.942], [4.28, 2.662, 17.635], [5.546, 9.864, 18.396], [6.452, 9.138, 20.104], [9.816, 4.058, 22.154], [8.056, 5.469, 21.674], [0.801, 5.778, 19.646], [4.474, 2.603, 19.616], [3.585, 5.575, 14.301], [6.313, 4.062, 22.157], [2.823, 2.625, 23.681], [7.454, 2.637, 15.512], [2.82, 7.875, 23.682], [2.844, 1.673, 20.026], [0.831, 6.311, 17.69], [7.635, 9.931, 18.196], [8.075, 8.193, 21.871], [1.388, 1.669, 17.624], [6.316, 5.43, 23.635], [9.456, 9.498, 20.074], [4.558, 0.213, 21.669], [3.564, 10.302, 17.818], [6.321, 9.304, 22.153], [6.313, 2.623, 23.681], [9.58, 6.732, 19.728], [4.571, 8.189, 21.863], [0.413, 9.22, 15.282], [4.565, 1.473, 23.25], [3.129, 1.442, 16.579], [4.567, 2.937, 21.855], [5.987, 1.16, 19.357], [8.07, 6.722, 23.258], [1.073, 8.193, 21.861], [1.075, 5.47, 21.669], [8.063, 2.943, 21.862], [8.151, 8.163, 19.37], [1.073, 6.726, 23.252], [2.822, 9.311, 22.155], [4.575, 5.466, 21.672], [4.914, 7.047, 16.422], [2.668, 6.701, 19.536], [9.143, 8.081, 17.19], [8.066, 1.476, 23.252], [9.825, 7.872, 23.684], [1.215, 4.395, 13.901], [0.914, 9.458, 18.006], [2.107, 8.065, 13.703], [5.002, 0.983, 15.833], [4.871, 9.868, 15.089], [10.149, 9.551, 16.801], [5.202, 10.342, 12.124], [3.59, 7.106, 13.356], [2.923, 10.296, 14.973], [8.329, 2.472, 14.075], [8.158, 2.749, 18.602], [10.008, 4.209, 19.949], [4.725, 7.874, 18.494], [6.141, 9.278, 11.077], [9.786, 6.412, 16.902], [2.557, 9.373, 20.056], [6.982, 5.539, 13.466], [5.014, 1.523, 11.81], [6.234, 5.773, 15.339], [3.044, 7.504, 16.515], [6.848, 6.513, 19.385], [9.511, 1.187, 13.95], [5.507, 3.602, 15.955], [9.021, 4.168, 13.876], [5.711, 9.014, 16.444]]}, "run_times": ["melt and quench of 2 cells with the learned potential PET-MAD, 64 runs (167 atoms): 2,322 to 6,673 s each on 4 vCPUs (AMD EPYC, Intel Xeon).", "r²SCAN relaxation, 127 runs (167 atoms): 107 to 737 s each on 16 vCPUs (AMD EPYC, Intel Xeon).", "HSE06 single point, 4 runs (167 atoms): 471 to 529 s each on 16 vCPUs (AMD EPYC)."]}